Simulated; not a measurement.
{"formula": "ZrMo2O8", "space_group": "Pmn2_1", "property": "infrared spectrum", "method": {"name": "r²SCAN, from the harmonic vibrations at Γ and the Born charges", "program": "dft", "known_error": "In our tests of r²SCAN on 200 measured infrared and Raman lines of 41 crystals, half of the frequencies were within 1.6% and nine in ten within 7%, soft ones worst, but no intensity was compared with a measurement."}, "notes": ["By symmetry, the optical modes are 13A2, seen in Raman spectra alone; and 19A1 + 12B1 + 19B2, seen in both Raman and infrared spectra.", "The lines are at their harmonic, transverse frequencies. Stability away from Γ wasn't calculated. Only some are described one by one, mostly the strongest. Intensities are areas, averaged over directions and for a mole of the formula as it's written. A relative one has the largest as 100, and is null where symmetry forbids the line. Brackets give the direction of the field that is absorbed. Only the main shares of the kinetic energy are given. A line with no motion named may still stretch bonds.", "The remaining notes are on the crystal's structure and ground state.", "A real form can lie above another if it is made at high pressure or temperature. DFT can also misrank two forms, as r²SCAN puts rutile above anatase, and hcp Co above bcc.", "In a wide-gap oxide of Ti, V, Nb, Ta, Mo or W, the gap in r²SCAN is typically 0 to 15% below the measured edge of absorption, by our tests."], "caution": "The crystal's structure or ground state is in some doubt; see the notes after the results.", "structure": {"cell": {"a": 5.908, "b": 7.34, "c": 9.195}, "sites": [["Zr", "2a", 0, 0.2389, 0], ["Mo", "2a", 0, 0.0781, 0.4012], ["Mo", "2a", 0, 0.5459, 0.6759], ["O", "2a", 0, 0.127, 0.2119], ["O", "2a", 0, 0.2757, 0.4992], ["O", "2a", 0, 0.3495, 0.7952], ["O", "2a", 0, 0.724, 0.7926], ["O", "4b", 0.2433, 0.9454, 0.447], ["O", "4b", 0.2455, 0.4197, 0.0725]], "relaxed_in": "r²SCAN", "starting_structure": "a calculated one from the Materials Project"}, "values": {"infrared_active_lines": 50, "strongest_line_cm-1": 723, "its_intensity_km_per_mol": 3311, "total_intensity_km_per_mol": 15905, "highest_polar_longitudinal_frequency_cm-1": 1017, "lines": [{"frequency_cm-1": 32, "symmetry": "A2", "relative_intensity": null, "raman_active": true, "kinetic_energy": "O 46%, Mo 42%", "motion": "shifts MoO₄ groups"}, {"frequency_cm-1": 235, "symmetry": "B1 (∥ a)", "relative_intensity": 26, "raman_active": true, "kinetic_energy": "O 57%, Zr 41%"}, {"frequency_cm-1": 264, "symmetry": "A1 (∥ c)", "relative_intensity": 15, "raman_active": true, "kinetic_energy": "O 75%, Zr 18%", "motion": "bends MoO₄ groups"}, {"frequency_cm-1": 723, "symmetry": "B1 (∥ a)", "relative_intensity": 100, "raman_active": true, "kinetic_energy": "O 77%, Mo 22%", "motion": "stretches Mo–O antisymmetrically"}, {"frequency_cm-1": 725, "symmetry": "A1 (∥ c)", "relative_intensity": 69, "raman_active": true, "kinetic_energy": "O 79%, Mo 21%", "motion": "stretches Mo–O antisymmetrically"}, {"frequency_cm-1": 743, "symmetry": "B2 (∥ b)", "relative_intensity": 70, "raman_active": true, "kinetic_energy": "O 78%, Mo 21%", "motion": "stretches Mo–O antisymmetrically"}, {"frequency_cm-1": 765, "symmetry": "B1 (∥ a)", "relative_intensity": 39, "raman_active": true, "kinetic_energy": "O 82%, Mo 18%", "motion": "stretches Mo–O antisymmetrically"}, {"frequency_cm-1": 774, "symmetry": "A1 (∥ c)", "relative_intensity": 37, "raman_active": true, "kinetic_energy": "O 80%, Mo 20%", "motion": "stretches Mo–O antisymmetrically"}, {"frequency_cm-1": 899, "symmetry": "B2 (∥ b)", "relative_intensity": 22, "raman_active": true, "kinetic_energy": "O 86%", "motion": "stretches Mo–O antisymmetrically"}, {"frequency_cm-1": 1015, "symmetry": "A1 (∥ c)", "relative_intensity": 0, "raman_active": true, "kinetic_energy": "O 92%", "motion": "stretches Mo–O"}], "all_absorbing_lines_cm-1": [53, 68, 73, 75, 81, 84, 97, 107, 108, 134, 141, 159, 204, 209, 213, 225, 229, 235, 264, 289, 298, 306, 310, 318, 319, 323, 329, 337, 340, 345, 350, 374, 375, 385, 388, 390, 723, 725, 743, 765, 774, 862, 883, 899, 952, 995, 1001, 1003, 1015, 1015], "their_relative_intensities": [0, 0, 1, 0, 1, 0, 0, 0, 0, 2, 1, 1, 8, 10, 3, 5, 0, 26, 15, 6, 2, 0, 0, 1, 0, 3, 3, 0, 0, 1, 2, 13, 9, 7, 1, 0, 100, 69, 70, 39, 37, 1, 6, 22, 10, 3, 0, 0, 0, 0]}, "ground_state": {"method": "r²SCAN", "program": "dft", "energy_above_hull_meV_per_atom": 8, "magnetic_order": "none"}, "notes_on_the_results": {"notes": ["The Born charges, as means over directions and each element's atoms, are 7.31 for Zr, 4.77 for Mo and −2.11 for O.", "The remaining notes are on the crystal's structure and ground state.", "The crystal lies 8 meV per atom above another structure of this formula, a measured one (COD 1540280) in space group C2/c."]}, "run_times": {"this_property": ["r²SCAN DFPT Γ-point phonons, permittivity and Born charges with their ground state (22 atoms, 24 k-points, 96-point k-mesh for the field's response in a reduced basis): 14 min on 16 vCPUs (Intel Xeon)."]}}